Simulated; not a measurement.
{"fragment": "HfI", "formula": "HfI", "face": "HfN(100)", "about": "Part of a network of reactions for the thermal atomic layer deposition of HfN on itself. The slab was cut from the crystal at rev-vdW-DF2's lattice (a = 4.529 Å), and is 6.9 Å thick, with its lowest 50% of atoms held and Hf and N outermost. In rev-vdW-DF2 it had the lowest surface energy of 6 endings with the film's own formula, of 6 low-index faces that aren't polar, each in its smallest cell. In rev-vdW-DF2's tests of this slab with Cl, CO and an adatom, a finer k-mesh than the energies' moved an energy of adsorption by up to 0.02 eV (1.1%), a wider cell (where the site was the same) by 0.01 eV (0.6%), and more held layers by 0.07 eV (3.0%), where the percentages are of those energies' mean size. Its low work function can bring the program's warning of density in the vacuum, but 7.5 Å more vacuum moved the energies of NH₃, NH₂ and Br by at most 0.001 eV (0.1% of their binding). Vibrations are taken on a rigid slab, so by the reduced mass the stretch of a bond to one of its N, other than H's, can be a quarter or more too low.", "method": "Plane-wave PAW DFT. rev-vdW-DF2 made the structures and vibrations, from starts that learned potentials proposed, and r²SCAN+rVV10, optB88-vdW and RPBE are single points on those structures. optB88-vdW is close kin to rev-vdW-DF2, so their agreement shows little, and RPBE has no dispersion, so it binds large fragments too weakly. A star marks what is adsorbed. Each fragment is alone in its cell on a clean face, where a film that grows is crowded and rough. Energies are electronic, with no zero-point energy unless they say so. The slab is Hf40N40, with its lowest 40 atoms held, in a cell of 1.03 nm² by 25 Å, with a dipole correction. Its k-mesh is 2×2 shifted for structures and 3×3 for energies, which are extrapolated from a Gaussian smearing of 0.2 eV. Each energy had a search for lower electronic states. rev-vdW-DF2's also tested for a magnet, and the other methods have spin only where it found one. Free molecules and solids were relaxed in rev-vdW-DF2 too, in cells and meshes of their own, and each method has one cutoff for them and the slab. Atoms count as bonded within 1.22 times the sum of their covalent radii plus 0.1 Å, and hollows of different stacking aren't told apart. Wavenumbers are with the slab held still, so by the reduced mass the stretch of a bond to one of its atoms is too low, by up to about half where that atom is much the lighter.", "search": "The learned potential PET-MAD relaxed 40 starts, which were made by docking it at random sites. It then tried 16 changes to the lowest. Another learned potential relaxed 48 more starts. DFT relaxed 3 of the proposed structures.", "known_errors": ["Against 9 binding energies of H, O and small molecules on Ru, Rh and Ir, derived from measurements, the mean absolute error was 0.33 eV (29% of the mean size) in rev-vdW-DF2, 0.49 (43%) in r²SCAN+rVV10, 0.33 (29%) in optB88-vdW and 0.29 (25%) in RPBE. In rev-vdW-DF2, all of them were too strong. RPBE's error is mostly that of NH₃ and two alkanes, which it binds too weakly or not at all. In rev-vdW-DF2, 7 differences between them of over 0.2 eV (0.61 on average) were 25% off, and 100% had the right sign. So rev-vdW-DF2 missed our pass mark (0.2 eV and 25%, with differences under 50% off and 85% right in sign). Trends between faces are barely tested. No measured case had a halogen, a precursor or a large ligand, or was on Mo or a compound.", "In all 26 whole reactions that were checked against tabulated enthalpies (of metal halides, carbonyls and RuO₄), all four methods put the way from the gaseous precursor to the film too far uphill, by a mean 1.6 to 1.9 eV a molecule (47% to 57% of the mean size). Their spread doesn't show this error, and how it's shared among the steps is unknown.", "A random 75 early fragments were searched again, about three times as hard and from another seed. In rev-vdW-DF2 that found a state over 0.1 eV lower (3% of a mean formation energy) in 6 of them, by at most 0.8 eV. The larger ones among them had had about 50 to 65 starts on PET-MAD, where later ones have 112."], "formation_energy_eV": {"reaction": "Hf(solid) + HI(g) → HfI* + 0.5 H2(g)", "rev-vdW-DF2": -0.82, "r²SCAN+rVV10": -1.16, "optB88-vdW": -1.02, "RPBE": -0.33, "range": "0.83 eV, 100% of their mean size (0.34 eV without RPBE)", "signs": "agree"}, "in_rev-vdW-DF2": {"bonded": "Hf to 4 Hf and 1 N; I to 1 Hf", "bonds_to_the_slab_Å": {"Hf1–N(s)": [2.06], "Hf1–Hf(s)": [3.07, 3.08, 3.08, 3.1], "I2–Hf(s)": [3.06]}, "own_bonds_Å": {"Hf1–I2": 2.87}, "bader_charge_e": -0.08, "bader_charges_e": {"Hf1": 0.57, "I2": -0.65}, "work_function_eV": {"clean": 2.87, "with_it": 3.34}, "d_band_centre_of_the_bonded_atoms_when_clean_eV": 1.44, "moment_of_the_cell_μB": 1.07, "largest_move_of_a_slab_atom_Å": 0.12, "wavenumbers_cm-1": "28 52 71 72 131 160", "poses_and_their_eV_above_it_on_the_structures_mesh": [["Hf to 4 Hf and 1 N; I to 1 Hf", 0.0], ["Hf to 4 Hf and 1 N", 0.23]], "structure_Å": "Hf1 0.00 0.00 2.00; I2 2.40 -1.19 3.02; Hf(s) -2.05 1.03 -0.04; Hf(s) -1.00 -2.08 -0.04; Hf(s) 1.06 2.05 -0.04; Hf(s) 2.10 -1.05 -0.03; N(s) 0.02 -0.01 -0.06"}, "run_times": ["a search for a fragment's poses with the learned potential PET-MAD (82 atoms): 120 s on 16 vCPUs (AMD EPYC).", "relaxations with a learned potential, and not DFT (82 atoms): 7 s on one shared H100.", "rev-vdW-DF2 relaxation of a slab, 4 runs (80 to 82 atoms): 41 to 446 s each on 16 vCPUs (AMD EPYC, Intel Xeon).", "rev-vdW-DF2 single point on a slab, with a search for lower electronic states, 3 runs (80 to 82 atoms): 50 to 1,385 s each on 16 vCPUs (AMD EPYC, Intel Xeon).", "r²SCAN+rVV10 single point on a slab, with a search for lower electronic states, 2 runs (80 to 82 atoms): 185 to 1,507 s each on 16 vCPUs (AMD EPYC, Intel Xeon).", "optB88-vdW single point on a slab, with a search for lower electronic states, 2 runs (80 to 82 atoms): 68 to 879 s each on 16 vCPUs (AMD EPYC, Intel Xeon).", "RPBE single point on a slab, with a search for lower electronic states, 2 runs (80 to 82 atoms): 60 to 391 s each on 16 vCPUs (AMD EPYC, Intel Xeon).", "rev-vdW-DF2 force constants of an adsorbate by finite differences in the DFT code (82 atoms): 546 s on 16 vCPUs (Intel Xeon)."]}